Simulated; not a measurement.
{"formula": "BiScGeO5", "space_group": "C2/c", "property": "orbital make-up of the electronic states", "method": {"name": "r²SCAN, with Löwdin's projections of the states", "program": "our DFT code", "known_error": "In our tests on 61 crystals, our DFT code and VASP agreed within 0.05 eV on a centre and 1 point on a share nine times in ten, but another choice of orbitals often changes a share by 10 to 60% of itself, and typically moves a centre by 0.1 eV, or by 0.3 for an early metal's d and 0.7 for a metal's p."}, "notes": ["Our DFT code projects the states on free atoms' orbitals, made orthogonal by Löwdin's method, and our own script averages over energy, so counts and shares are approximate.", "A shell's centre is the mean energy of the middle 80% of its filled states, over all its element's atoms, and its marks are the means around their 10% and 90% points. Its count includes its share of the bonds, so a formally empty shell has one too.", "What a shell has below the lowest energy that is counted, as in the 2s bands of N, O and F, is left out, so its count can be short.", "Energies are from the valence-band top, and states are counted down to −12 eV, or −17 for Bi 6s and Ge 4s. A shell may have gaps between its marks, so its centre is a mean and needn't be a level. Weight in a distant band can pull a mark far out, and the centre too.", "The shares of the highest filled and the lowest empty state are means over any states that are degenerate with them. Those within 0.3 eV can differ, since a flatter band nearby can outweigh that state.", "The rest of the states lies in shells that aren't named, such as most elements' outer s, or in no orbital, as between the atoms. Most metals' empty p shells aren't projected on, so their neighbours' counts and shares take in part of that weight.", "The d shell of Sc is wide enough to take in part of the neighbours' states, so its weight in the filled states can be too high.", "These states are calculated without spin–orbit coupling, which would split Bi 6p.", "The remaining notes are on the crystal's structure and ground state.", "With spin–orbit coupling a gap in r²SCAN is usually too narrow, so it needn't be nearer the real one than the gap without."], "values": {"filled_shells": {"Bi 6s": {"electrons_per_atom": 1.8, "centre_eV": -8.17, "lower_mark_eV": -9.4, "upper_mark_eV": -0.8}, "Bi 6p": {"electrons_per_atom": 1.2, "centre_eV": -3.4, "lower_mark_eV": -4.8, "upper_mark_eV": -1.6}, "Sc 3d": {"electrons_per_atom": 1.2, "centre_eV": -2.67, "lower_mark_eV": -5.1, "upper_mark_eV": -0.9}, "Ge 4s": {"electrons_per_atom": 0.5, "centre_eV": -6.75, "lower_mark_eV": -7.3, "upper_mark_eV": -6.0}, "Ge 4p": {"electrons_per_atom": 1.0, "centre_eV": -3.98, "lower_mark_eV": -4.8, "upper_mark_eV": -2.3}, "O 2p": {"electrons_per_atom": 5.0, "centre_eV": -2.26, "lower_mark_eV": -5.0, "upper_mark_eV": -0.6}}, "shares_within_0.3_eV_of_the_valence_band_top_percent": {"O 2p": 82, "Bi 6s": 13, "Bi 6p": 2, "Sc 3d": 1, "the rest": 2}, "shares_within_0.3_eV_of_the_conduction_band_bottom_percent": {"Bi 6p": 74, "O 2p": 13, "Sc 3d": 3, "Ge 4s": 1, "the rest": 9}, "shares_of_the_highest_filled_state_percent": {"O 2p": 81, "Bi 6s": 15, "Bi 6p": 2, "the rest": 2}, "shares_of_the_lowest_empty_state_percent": {"Bi 6p": 74, "O 2p": 11, "Sc 3d": 4, "Ge 4s": 1, "Bi 6s": 1, "the rest": 10}}, "structure": {"cell": {"a": 6.782, "b": 9.341, "c": 7.259, "beta": 112.68}, "sites": [["Bi", "4e", 0, 0.3145, 0.25], ["Sc", "4a", 0, 0, 0], ["Ge", "4e", 0, 0.6749, 0.25], ["O", "4e", 0, 0.0904, 0.25], ["O", "8f", 0.1152, 0.2146, 0.6173], ["O", "8f", 0.1839, 0.4321, 0.9323]], "relaxed_in": "r²SCAN", "starting_structure": "a calculated one from the Alexandria database"}, "ground_state": {"method": "r²SCAN", "program": "our DFT code", "energy_above_hull_meV_per_atom": 45, "magnetic_order": "none"}, "notes_on_the_results": {"notes": ["The remaining notes are on the crystal's structure and ground state.", "Without spin–orbit coupling, a wide gap in r²SCAN of an oxide of Bi is typically within about 10% of the measured edge of absorption."]}, "run_times": {"this_property": ["Our DFT code, r²SCAN single point with density of states (16 atoms, 100 k-points, 1,089-point k-mesh for the density of states): 31 s on 16 vCPUs (AMD EPYC)."]}}